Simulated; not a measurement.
{"formula": "Fr2RaNb2O7", "space_group": "C2/m", "property": "spin–orbit splittings at the band edges", "method": {"name": "r²SCAN with spin–orbit coupling", "program": "dft", "known_error": "In our tests on 11 semiconductors with no atom heavier than tellurium, r²SCAN's split-off energies were typically 5% under the measured ones (in Carrier and Wei, arXiv:cond-mat/0403409), while its gaps are usually too narrow, and its spin splittings have had only one test against measurement (Sakano et al., arXiv:1205.3005)."}, "notes": ["The bands, and so the gap, were made self-consistent with spin–orbit coupling, with no atom moved.", "The crystal has an inversion, which with time reversal keeps every level twofold, so no band's spins are split.", "Coordinates of k are in the reciprocal axes of the conventional cell.", "The remaining notes are on the crystal's structure and ground state.", "Nearly all the compounds of Fr and Ra from which the hull is built are copies of like elements' compounds, so a missing competing phase is likelier than usual.", "The gap in r²SCAN is typically 20 to 30% too narrow, by our tests."], "structure": {"cell": {"a": 5.88, "b": 5.856, "c": 12.716, "beta": 103.11}, "sites": [["Fr", "4i", 0.191, 0, 0.377], ["Ra", "2a", 0, 0, 0], ["Nb", "4i", 0.3888, 0, 0.8258], ["O", "2b", 0, 0.5, 0], ["O", "4i", 0.3485, 0, 0.6788], ["O", "8j", 0.178, 0.2454, 0.836]], "relaxed_in": "r²SCAN", "starting_structure": "a guess, made by putting other elements into another crystal's structure, with its cell estimated from like compounds, by learned potentials and a fit to DFT's volumes"}, "values": {"r²SCAN_gap_without_the_coupling_eV": 2.77, "r²SCAN_gap_with_the_coupling_eV": 2.75, "valence_top_at": "zone-boundary point k = (0, 1, 0)", "conduction_bottom_at": "zone-boundary point k = (0, 0, 0.5)", "valence_spin_splitting_meV": 0, "valence_spin_splitting_coefficient_α_eV_Å": 0, "conduction_spin_splitting_meV": 0, "conduction_spin_splitting_coefficient_α_eV_Å": 0}, "ground_state": {"method": "r²SCAN", "program": "dft", "energy_above_hull_meV_per_atom": 13, "magnetic_order": "none"}, "notes_on_the_results": {"notes": ["Without the coupling, neither edge is a threefold level that lies clear of the other bands, so no split-off energy is given."]}, "run_times": {"this_property": ["r²SCAN+SOC single point with band energies (12 atoms, 48 k-points, with a search for the band edges over many further k-points): 3.0 min on 16 vCPUs (AMD EPYC)."]}}